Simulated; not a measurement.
{"formula": "Al7Te10", "space_group": "R32", "property": "orbital make-up of the electronic states", "method": {"name": "r²SCAN+rVV10, with Löwdin's projections of the states", "program": "our DFT code", "known_error": "In our tests on 61 crystals, our DFT code and VASP agreed within 0.05 eV on a centre and 1 point on a share nine times in ten, but another choice of orbitals often changes a share by 10 to 60% of itself, and typically moves a centre by 0.1 eV, or by 0.3 for an early metal's d and 0.7 for a metal's p."}, "notes": ["Our DFT code projects the states on free atoms' orbitals, made orthogonal by Löwdin's method, and our own script averages over energy, so counts and shares are approximate.", "A shell's centre is the mean energy of the middle 80% of its filled states, over all its element's atoms, and its marks are the means around their 10% and 90% points. Its count includes its share of the bonds, so a formally empty shell has one too.", "Energies are from the valence-band top, and states are counted down to −17 eV. A shell may have gaps between its marks, so its centre is a mean and needn't be a level. Weight in a distant band can pull a mark far out, and the centre too.", "The shares of the highest filled and the lowest empty state are means over any states that are degenerate with them. Those within 0.3 eV can differ, since a flatter band nearby can outweigh that state.", "These states are calculated without spin–orbit coupling, which would split Te 5p.", "The remaining notes are on the crystal's structure and ground state.", "The gap in r²SCAN+rVV10 is typically 20 to 30% too narrow, by our tests."], "caution": "Some of these results are doubtful; see the notes after them.", "values": {"filled_shells": {"Al 3p": {"electrons_per_atom": 1.8, "centre_eV": null, "lower_mark_eV": null, "upper_mark_eV": -1.6}, "Te 5s": {"electrons_per_atom": 1.7, "centre_eV": -11.04, "lower_mark_eV": -12.2, "upper_mark_eV": -6.4}, "Te 5p": {"electrons_per_atom": 4.4, "centre_eV": -2.59, "lower_mark_eV": -5.3, "upper_mark_eV": -0.9}}, "shares_within_0.3_eV_of_the_valence_band_top_percent": {"Te 5p": 94, "Al 3p": 3, "Te 5s": 1, "the rest": 2}, "shares_within_0.3_eV_of_the_conduction_band_bottom_percent": {"Al 3p": 26, "Te 5p": 25, "Te 5s": 7, "the rest": 41}, "shares_of_the_highest_filled_state_percent": {"Te 5p": 95, "Al 3p": 2, "the rest": 2}, "shares_of_the_lowest_empty_state_percent": {"Al 3p": 32, "Te 5p": 23, "Te 5s": 10, "the rest": 36}}, "structure": {"cell": {"a": 14.497, "c": 18.019}, "sites": [["Al", "6c", 0, 0, 0.0717], ["Al", "18f", 0.0048, 0.5905, 0.7487], ["Al", "18f", 0.0783, 0.8847, 0.2698], ["Te", "6c", 0, 0, 0.3294], ["Te", "9d", 0.4152, 0, 0], ["Te", "9e", 0.8255, 0, 0.5], ["Te", "18f", 0.0319, 0.5647, 0.3938], ["Te", "18f", 0.0574, 0.1919, 0.1289]], "relaxed_in": "r²SCAN+rVV10", "starting_structure": "a calculated one from the Materials Project"}, "ground_state": {"method": "r²SCAN+rVV10", "program": "our DFT code", "energy_above_hull_meV_per_atom": 0, "magnetic_order": "none"}, "notes_on_the_results": {"notes": ["Part of Al 3p lies far down, among the s bands, which pull its lower mark down to −11.5 eV, and can pull its centre too, which comes out at −4.84 eV, so neither is given as a value.", "The rest of the states lies in shells that aren't named, such as most elements' outer s, or in no orbital, as between the atoms. At the conduction-band bottom it is so large that the named shells are a poor description."]}, "run_times": {"this_property": ["Our DFT code, r²SCAN+rVV10 single point with density of states (34 atoms, 3×3×3 k-mesh, 6×6×6 k-mesh for the density of states): 3.3 min on 16 vCPUs (AMD EPYC)."]}}